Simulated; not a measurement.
{"formula": "LaScSi", "space_group": "I4/mmm", "property": "a calculation that gave no result", "of": {"calculation": "magnetocrystalline anisotropy", "settings": {"functional": "r2SCAN", "self-consistent": false}}, "method": {"name": "magnetocrystalline anisotropy, for the crystal as relaxed in r²SCAN", "program": "dft"}, "notes": ["The remaining notes are on the crystal's structure and ground state.", "r²SCAN can give a metal moments that are too large, or that the real one lacks, and can choose the wrong order."], "structure": {"cell": {"a": 4.352, "c": 16.283}, "sites": [["La", "4e", 0, 0, 0.177], ["Sc", "4c", 0, 0.5, 0], ["Si", "4e", 0, 0, 0.3827]], "relaxed_in": "r²SCAN", "starting_structure": "a calculated one from the Materials Project"}, "ground_state": {"method": "r²SCAN", "program": "dft", "energy_above_hull_meV_per_atom": 0, "magnetic_order": "ferromagnetic"}, "notes_on_the_results": {"notes": ["The anisotropy is not settled, since the spins' response to spin–orbit coupling could not be solved."]}, "run_times": {"this_calculation": ["r²SCAN single point with force-theorem magnetic anisotropy, stopped by an error (6 atoms, 243 k-points, spin-polarised): 18 s on 16 vCPUs (AMD EPYC)."]}}